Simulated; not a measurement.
{"formula": "SrRuIrAs2", "space_group": "I-4m2", "property": "Mössbauer parameters", "of": {"nucleus": "99Ru"}, "method": {"name": "r²SCAN", "program": "dft", "known_error": "In our tests its isomer shifts missed 11 measured ones by 0.06 mm/s on average, of a range of 1.9."}, "notes": ["The parameters are for atoms at rest. Velocities are for the γ ray of 89.4 keV. The coupling is eQVzz, for the excited level's tabulated quadrupole moment Q of +231 mb (Stone, IAEA, INDC(NDS)-0833, 2021).", "The isomer shift is against Ru metal, from the density at the nucleus by a straight line that is fitted to the measured shifts of 11 sites. Four of those are complex ions, which we calculated in salts of our own choice. We haven't compared this nucleus's calculated couplings with measured ones.", "Spin–orbit coupling is left out, which can move the gradients at and beside Ir. In our tests it moved some heavy elements' by next to nothing, and Bi's in Bi₂Se₃ by over half."], "structure": {"cell": {"a": 4.109, "c": 11.952}, "sites": [["Sr", "2a", 0, 0, 0], ["Ru", "2c", 0, 0.5, 0.25], ["Ir", "2d", 0, 0.5, 0.75], ["As", "4e", 0, 0, 0.3592]], "relaxed_in": "r²SCAN", "starting_structure": "a calculated one from the Open Quantum Materials Database"}, "values": {"sites": {"Ru": {"isomer_shift_mm_per_s": -0.59, "quadrupole_coupling_mm_per_s": 0.05, "Vzz_1e21_V_per_m2": 0.67, "asymmetry": 0, "Vzz_axis": "along c"}}}, "ground_state": {"method": "r²SCAN", "program": "dft", "energy_above_hull_meV_per_atom": 0, "magnetic_order": "none"}, "notes_on_the_results": {"notes": ["By Löwdin's projections, Ru's d orbitals hold 7.51 electrons, and dxy + dx²−y² − (dxz + dyz)/2 − dz² is −0.26, with z along the axis of Vzz. These counts move charge from anions to cations, so they compare only between sites with like neighbours, and to about 0.03 electron. A positive imbalance makes Vzz more positive, but uneven p orbitals, which aren't counted, often outweigh it."]}, "run_times": {"this_property": ["r²SCAN single point with electric field gradients, 2 runs (5 atoms): 25 s (1,944 k-points) and 55 s (4,000 k-points) on 4 vCPUs (AMD EPYC).", "r²SCAN single point (5 atoms, 864 k-points): 19 s on 4 vCPUs (AMD EPYC).", "Together these used 6.6 vCPU-minutes."]}}